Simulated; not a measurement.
{"formula": "C16H12BrFO2S", "space_group": "P-1", "property": "refractive index and optical absorption", "method": {"name": "r²SCAN+rVV10 by independent particles, moved to HSE06's gap, without excitons, local fields, phonons or spin–orbit coupling", "program": "dft", "known_error": "In our tests on three crystals of molecules or rare-gas atoms the refractive index was 6 to 9% too high, partly because their relaxed cells are denser than the measured ones."}, "notes": ["Local fields, which are strong in a molecule or a molecular ion, would lower the index most along its bonds, and can halve the birefringence, though they hardly changed a carbonate's.", "The onsets rest on HSE06's gap, which is too narrow in such crystals, and leave out excitons, which lower a real edge and so take back much of that error, or reverse it. In our two tests, that gap lay 0.3 and 0.4 eV above the measured edge of absorption.", "The remaining notes are on the crystal's structure and ground state.", "In a crystal of molecules, the gap in r²SCAN+rVV10 was typically 35 to 45% narrower than by G₀W₀ in our tests."], "structure": {"cell": {"a": 7.575, "b": 8.522, "c": 12.055, "alpha": 96.14, "beta": 92.94, "gamma": 113.48}, "sites": [["C", "2i", 0.0095, 0.3113, 0.4159], ["C", "2i", 0.0238, 0.1771, 0.577], ["C", "2i", 0.104, 0.463, 0.8777], ["C", "2i", 0.1153, 0.2602, 0.4901], ["C", "2i", 0.1672, 0.8587, 0.4077], ["C", "2i", 0.1831, 0.7226, 0.57], ["C", "2i", 0.189, 0.649, 0.8693], ["C", "2i", 0.2002, 0.0701, 0.1095], ["C", "2i", 0.2673, 0.9234, 0.9324], ["C", "2i", 0.2719, 0.8059, 0.4824], ["C", "2i", 0.2804, 0.7402, 0.7875], ["C", "2i", 0.2846, 0.072, 0.9998], ["C", "2i", 0.3347, 0.9199, 0.8267], ["C", "2i", 0.3838, 0.2252, 0.9558], ["C", "2i", 0.4311, 0.0732, 0.7836], ["C", "2i", 0.4538, 0.2231, 0.851], ["H", "2i", 0.0539, 0.588, 0.1281], ["H", "2i", 0.0775, 0.377, 0.3472], ["H", "2i", 0.1276, 0.1582, 0.1163], ["H", "2i", 0.1456, 0.393, 0.8103], ["H", "2i", 0.1536, 0.4393, 0.9583], ["H", "2i", 0.0947, 0.9412, 0.1181], ["H", "2i", 0.2325, 0.9296, 0.3405], ["H", "2i", 0.2643, 0.2823, 0.4798], ["H", "2i", 0.3117, 0.113, 0.1806], ["H", "2i", 0.4223, 0.8303, 0.4743], ["H", "2i", 0.4043, 0.3467, 0.0043], ["H", "2i", 0.4802, 0.0745, 0.701], ["O", "2i", 0.1772, 0.7579, 0.9576], ["O", "2i", 0.4744, 0.2634, 0.3598], ["S", "2i", 0.3177, 0.6446, 0.6598], ["Br", "2i", 0.4226, 0.5631, 0.2062], ["F", "2i", 0.1264, 0.1288, 0.6503]], "relaxed_in": "r²SCAN+rVV10", "starting_structure": "a measured one from the Crystallography Open Database"}, "values": {"refractive_index_at_long_wavelengths": 1.8, "electronic_permittivity": 3.22, "refractive_index_at_589_nm": 1.84, "refractive_index_at_589_nm_by_polarisation": {"at 37° from a": 1.72, "at 39° from b": 1.81, "at 43° from c": 1.99}, "birefringence_at_long_wavelengths": 0.235, "birefringence_at_589_nm": 0.264, "abbe_number": 23, "onset_of_direct_absorption_at_1_per_μm_eV": 4.69, "onset_above_band_gap_eV": 0.28, "onset_of_direct_absorption_at_10_per_μm_eV": 4.81, "direct_absorption_at_589_nm_per_μm": 0, "efficiency_of_an_ideal_solar_cell_0.5_μm_thick_by_direct_absorption_percent": 0.0}, "ground_state": {"method": "r²SCAN+rVV10", "program": "dft", "energy_above_hull_meV_per_atom": 252, "magnetic_order": "none"}, "notes_on_the_results": {"notes": ["Every transition is moved up by 0.88 eV, which makes the least direct gap 4.49 eV, as in HSE06. The band gap in HSE06 is 4.41 eV, and without phonons nothing is absorbed between the two.", "The transition across r²SCAN+rVV10's least direct gap, at Γ, is forbidden or nearly so: its Kane energy 2|p|²/m is under 0.01 eV. The first transition at that point whose mean Kane energy is 1 eV or more lies 0.50 eV higher.", "Some polarisation reaches 1 per μm at 4.53 eV, and at 4.73 eV all of them do, a spread of 0.19 eV. The first polarisation lies at 24° from c and the last at 37° from c, 42° apart. In between, the strongest absorption falls back to 0.32 per μm, at 4.62 eV.", "Up to 11 eV, the mean ε₂, smoothed by 0.1 eV, has peaks of 4.9 at 5.1 eV, 4.7 at 5.9 eV and 1.4 at 7.7 eV."]}, "run_times": {"this_property": ["HSE06 single point with band energies (66 atoms, 12 k-points, bands at 8 k-points): 76 s on 32 vCPUs (Intel Xeon).", "r²SCAN+rVV10 single point with independent-particle optics (66 atoms, 24 k-points, 274 bands, k·p interpolation between the k-points): 60 s on 16 vCPUs (Intel Xeon).", "r²SCAN+rVV10 single point with independent-particle optics (66 atoms, 24 k-points, 1 k-point for the optics, 102 empty bands): 51 s on 16 vCPUs (Intel Xeon).", "Together these used 70 vCPU-minutes."]}}